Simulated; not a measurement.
{"film": "Ir", "face": "Ir(211)", "precursor": "Ir(EtCp)(cod)", "co_reactants": ["N2H4"], "abbreviations": {"EtCpH": "1-ethylcyclopentadiene, C7H10", "EtCp": "ethylcyclopentadienyl, C7H9", "cod": "1,5-cyclooctadiene, C8H12"}, "about": "A calculated cycle of thermal atomic layer deposition (ALD), in growth on one face of the film itself, so it says nothing of nucleation on another material. Its values are calculated, and use a measurement only where they say so. The precursor and the process may never have been tried, and volatility wasn't calculated. * marks an adsorbed species, (g) a gas and (s) a solid. Formulas show which atoms are joined, and no multiple bonds.", "caveat": "In rev-vdW-DF2's tests of this slab with Cl, CO and an adatom, a finer k-mesh than the energies' moved an energy of adsorption by up to 0.008 eV (0.4%), a wider cell (where the site was the same) by 0.009 eV (0.5%), and more held layers by 0.02 eV (1.2%), where the percentages are of those energies' mean size.", "series": ["Thermal ALD on Ir(211) with N2H4, in which the metal's precursor changes", "Thermal ALD on Ir(211) from Ir(EtCp)(cod), in which the co-reactant changes", "Thermal ALD from Ir(EtCp)(cod) and N2H4, in which the film or its face changes"], "conditions": "Ir(EtCp)(cod) at 10 Pa for 2 s, then N2H4 at 100 Pa for 10 s, each followed by 5 s in vacuum.", "method": {"slab": "The slab was cut from the crystal at rev-vdW-DF2's lattice (a = 3.859 Å), and is 8.5 Å thick, with its lowest 50% of atoms held. It has (111) terraces three atoms wide, between (100) steps.", "dft": "Plane-wave PAW DFT in our DFT code. Each adsorbed fragment and each step was calculated alone on a slab about 11 to 14 Å wide. Learned potentials proposed poses and paths, and rev-vdW-DF2 gave the structures and the adsorbates' harmonic vibrations. r²SCAN+rVV10, optB88-vdW and RPBE are single points on those. optB88-vdW is close kin to rev-vdW-DF2, so their agreement shows little. RPBE has no dispersion, and can leave a molecule unbound on those structures, which acts as a false barrier to its landing, so its kinetics means little for bulky precursors.", "network": "The steps were listed by rule: the loss of each ligand, the scissions of small fragments, chosen transfers of H and of ligands, and the ways to volatile products. A step outside that list may be faster. A metal complex or silane that any of our cycles doses is taken only in the pose in which it lands, even where a step makes it on the face. Some have a form that is lower by 0.2 to about 2 eV, so such a step can be far too slow. A larger ligand breaks down only by the one or two routes that a rough search with the learned potential PET-MAD found easiest, and takes H in one order. That choice matters: for one Ru precursor, adding other cycles' carbon fragments cut the growth 7 to 600 times, and the precursor's own deposition thousands of times.", "rates": "Harmonic transition-state theory, on the adsorbates' own modes less a saddle's lowest, with those under 50 cm⁻¹ raised to that, and ideal gases with their full entropy. There's no tunnelling, and equivalent paths count once. Diffusion and a molecule's landing in its adsorbed state are assumed to have no barrier. An atom joins or leaves a solid, with no barrier, as a bare adatom. On a flat face a lone one usually lies well above the solid, so the last ligand may leave more easily at a real step or island. A metal atom can also do so with one of the face's O, as at a kink, and in a further run with one halogen. Either can give etching, which may or may not be real. Where DFT's layers of a compound film's own elements, or of Al or Zn, gather into islands, atoms also pass straight between those and the solids, which can speed etching as well as growth, though a step's values are a lone adatom's. Other atoms first have to leave theirs.", "simulation": "Our own mean-field rate equations, with 15 sites a nm² and nothing fitted to measurements, ran from the clean face for up to 100 cycles. Residues can go on building up for thousands, so even a growth that isn't marked as still changing may later fall, or stop. By-products never return, one with a metal, Si or B but no C or H leaves no faster than its vapour pressure in that functional allows (where it isn't also a reactant, and the calculated solids and 100 Pa of O2 can make it up; RPBE's is often many powers of ten above the others', and can give false etching), and the face keeps its structure. In a cycle, residues stay on top and block the face, and a solid that their chemical potentials favour is only noted. The precursor was also run by itself, on the steps that all its cycles on this face share, and once more with its metal's carbides, nitrides, oxides and phosphides free to grow and one atomic layer of the film within reach. Any carbon of its own can also become graphite, with no barrier, in a third such run, and in no other. In those three its own O, and its N except on a nitride, are crowded as its other fragments are. No other solid has a surface of its own, so the model can miss the growth of an oxide that ends a real window. The cycles ended sooner only where they repeated exactly, or were very slow to integrate. Any others are marked as still changing if their deposit varied by over 5% plus 0.005 atoms a nm² in the last 30, unless they swing. A swing's mean can depend on the time steps. Bare foreign adatoms that are under 1e-20 a site name no solid, unless the face also holds islands of them, or bare carbon chains.", "crowding": "A fragment's binding weakens as in DFT's layers of it, or of one with the same two or more atoms other than H, and steeply beyond the densest, which a small cell can make too sharp for a large ligand. Any other, and NH3, is raised by the layer's spreading pressure times its van der Waals footprint, and if it's volatile by at most its binding. Any attraction in DFT's layers is left out, unless single atoms gather into islands. A gas with a calculated vapour pressure counts as volatile above 1e-4 Pa, a sharp switch that can itself start or stop the growth. Only this cycle's own layers lend their curves, so another cycle on this face may crowd the same fragment differently. A molecule that may lie on top of the layer takes almost no room, so one that evaporates slowly can pile up past a layer. A metal complex's saddle is raised as its reactants are, and any other by the mean of its two sides. There are no hydrogen bonds between unlike species, so NH3 and H2O are hindered too much. In 5678 of our rev-vdW-DF2 calculations of a fragment or a saddle in a layer of another, made after this rule was chosen, the mean rise was 0.52 eV, and 0.80 eV by this rule, whose mean error was 0.50 eV (77% of the rises' mean size). 40% of those layers were of O, CO, Cl or F, and 75% on pure metals. A full layer can jam, since a step's products need their whole size in it, which can give a false lack of growth. Growth can be very sensitive to those sizes: making one residue 7% smaller cut one cycle's a hundredfold, and giving fragments that differ only in H their own sizes, in place of one, moved some onsets by over 200 K, in several functionals alike. The model also assumes that H crowds only H, that bare metal atoms crowd only each other, that a co-reactant's own O, N, halogen, Si, B, Al or Zn species crowd only each other (but for O beside a halide or oxide precursor), and that all the rest crowd each other. In DFT's layers those groups do crowd each other. The assumption stands in for a real layer's defects and for reactions on top of it, so the groups' amounts can add up to more than a real face holds. One further run has a single group. Where a layer was calculated in two cells, and its lone fragment binds more strongly in the wider one than in the narrower, that gain is left out, as is any smaller repulsion."}, "checks_against_measurements": ["This model missed our pass mark against published processes (70% of each outcome right, and temperatures within 50 K, better than guessing their median and 75% in order). So did an earlier version, whose cases guided its changes. It ran at its own doses, on flat faces, and is fitted to no case, but wasn't built blind to any. Growth counted, self-limited or not, at any temperature that the paper tried, unless one foreign solid stayed favoured. The figures are rev-vdW-DF2's. Its new cases are too few for a pass. Of 6 processes that grew the metal, it grew it in 3, but all of those are just old cases with one more dose. In 6 that grew an oxide or a nitride, it grew no metal, but nothing else either. For 7 precursors, its temperatures of decomposition were a mean 219 K from the published ones (42% of the absolute temperature; +162 K with its sign), or 120 K (23%; +40 K) if their carbon can become graphite, against 85 K for guessing their median. Many of the published ones are only upper bounds, and one is disputed. On the old cases, which are no test of the changes, it grew the metal in 19 of the 24 that did (RPBE in 4, and rev-vdW-DF2 in 2 if every adsorbate crowds every other), and wrongly in 3 of the 11 that didn't. It was off by 78 K (16%; +58 K) in 18 lowest reported temperatures of growth, against 47 K for guessing, and by 267 K (50%; +255 K) in 8 of decomposition, or 126 K (24%; +37 K) with graphite, against 86 K. Temperatures outside 50 to 650 °C count as those ends, and without graphite 9 of the 15 precursors didn't decompose below 650 °C. Most of the processes that grew the metal burn the ligands of Ru, Rh or Ir, and none confirms the model's growth from a chloride, or of a silicide or an aluminide.", "Against the tabulated enthalpies of 26 whole reactions of 12 precursors (halides, carbonyls and RuO₄), for each molecule of precursor, the mean absolute error was 1.57 eV (47% of the mean size) in rev-vdW-DF2, 1.59 (47%) in r²SCAN+rVV10, 1.94 (57%) in optB88-vdW and 1.76 (52%) in RPBE. Every one was too far uphill in every method, so the methods' spread doesn't show this error. VASP repeated three of them in all but RPBE, and was a further 0.05 to 0.36 eV uphill (2% to 13% of the error). In rev-vdW-DF2, 93 differences between them of over 0.3 eV (5.1 on average) were 15% off, and 95% had the right sign. So rev-vdW-DF2 missed our pass mark (0.5 eV and 15%). For 3 that burn two precursors' ligands, the mean absolute error was 5.53 eV (8.9% of the mean size) in rev-vdW-DF2, 4.46 (7.1%) in r²SCAN+rVV10, 5.67 (9.1%) in optB88-vdW and 4.88 (7.8%) in RPBE. So rev-vdW-DF2 missed our pass mark (the same).", "Against 15 barriers of small molecules on Ru, Rh, Ir and NiAl, derived from measurements (three are those of functionals that match molecular beams, one of them RPBE), the mean absolute error was 0.41 eV (46% of the mean size) in rev-vdW-DF2, 0.50 (55%) in r²SCAN+rVV10, 0.35 (39%) in optB88-vdW and 0.16 (18%) in RPBE. On average rev-vdW-DF2 put the 7 from the gas 0.56 eV (77%) too low, the 5 splittings on the surface 0.29 eV (31%) too low and the 3 recombinations 0.28 eV (22%) too high. In rev-vdW-DF2, 29 differences between them of over 0.2 eV (0.87 on average) were 58% off, and 86% had the right sign. So rev-vdW-DF2 missed our pass mark (0.2 eV and 25%, with differences under 50% off and 85% right in sign). RPBE met it. Trends between faces are barely tested. No measured case had a halogen, a precursor or a large ligand, or was on Mo or a silicide.", "Against 9 binding energies of H, O and small molecules on Ru, Rh and Ir, derived from measurements, the mean absolute error was 0.33 eV (29% of the mean size) in rev-vdW-DF2, 0.49 (43%) in r²SCAN+rVV10, 0.33 (29%) in optB88-vdW and 0.29 (25%) in RPBE. In rev-vdW-DF2, all of them were too strong. RPBE's error is mostly that of NH₃ and two alkanes, which it binds too weakly or not at all. In rev-vdW-DF2, 7 differences between them of over 0.2 eV (0.61 on average) were 25% off, and 100% had the right sign. So rev-vdW-DF2 missed our pass mark (0.2 eV and 25%, with differences under 50% off and 85% right in sign). Trends between faces are barely tested. No measured case had a halogen, a precursor or a large ligand, or was on Mo or a compound."], "this_network": {"fragments": 89, "steps": {"with a saddle": 116, "with an estimated top": 1}, "layers": 13}, "how_steps_are_given": "Each functional's list is the reaction energy and the barrier (electronic, in eV), and log10 of the rate constant per second at 200, 300 and 400 °C. All are for the bare face, and count from reactants that lie apart, so crowding changes them. A rate is the constant times each reactant's coverage, and a landing's is for one site at its dose's pressure. The bonds and the prefactor are rev-vdW-DF2's, and the prefactor goes with the electronic barrier at 300 °C. The lists of fastest steps rank only scissions, chosen transfers and desorption, and not additions or most other reverse steps, which may be faster.", "cycle": {"simulation": "rev-vdW-DF2's at 400 °C", "outcome": "self-limited growth", "its last cycle's balance for each Ir atom, to two figures, without traces but with side reactions, which an endless supply of gas can make huge": "Ir(EtCp)(cod)(g) + 9e+06 N2H4(g) → Ir(s) + 0.057 cyclo[C(CHCH3)CHCHCHCH](g) + 140 NHNH(g) + 15 HCN(g) + 1.8e+07 H2(g) + 9e+06 N2(g) + 11000 NH3(g)", "route": "One closed route along that cycle's net flows, for one unit of Ir. Others run beside it, so its net reaction needn't be the balance.", "net": {"reaction": "Ir(EtCp)(cod)(g) + 15/2 N2H4(g) → Ir(s) + 15 HCN(g) + 18 H2(g)", "electronic energy, and free energy at 200, 300 and 400 °C with each gas at 1 bar, in eV": {"rev-vdW-DF2": [18.54, -3.08, -6.55, -10.08], "r²SCAN+rVV10": [21.14, -0.48, -3.96, -7.49], "optB88-vdW": [16.96, -4.66, -8.14, -11.67], "RPBE": [15.23, -6.39, -9.86, -13.39]}, "agreement": "The functionals agree on the sign at 300 °C, where they differ by up to 5.90 eV, or 83% of its mean size.", "by_other_methods": {"about": "Enthalpy at 298 K, partly from measurement. The gases and the solid's free atoms are in each method, in Gaussians, with rev-vdW-DF2's vibrations. The atoms condense by their elements' measured enthalpies of sublimation (CRC Handbook, 2000), and a compound forms from its elements in rev-vdW-DF2. It has no spin–orbit coupling, whose lowering of a heavy atom would put deposition further downhill. No rate or simulation uses it. Against the tabulated enthalpies of 12 reductions of gaseous halides and oxides by H₂, the mean absolute error was 0.46 eV (20% of the mean size) in ωB97M-V, 0.55 (23%) in ωB97M(2) and 0.35 (15%) in CCSD(T). So ωB97M-V missed our pass mark (0.5 eV and 15%). On the 26 reactions by which the slabs' methods were checked, the mean absolute error was 0.72 eV (21% of the mean size) in ωB97M-V, 0.85 (25%) in ωB97M(2) and 0.32 (9.4%) in CCSD(T). On the 3 that burn ligands, the mean absolute error was 1.68 eV (2.7% of the mean size) in ωB97M-V, 1.68 (2.7%) in ωB97M(2) and 0.32 (2.1%) in CCSD(T) (on the 1 that gave a value). No scored case had Rh or Ir.", "enthalpy_at_25_°C_eV": {"CCSD(T)": 11.45, "ωB97M-V": 13.65, "ωB97M(2)": 12.94}}}, "doses": [{"dose": "Ir(EtCp)(cod)", "sum": "Ir(EtCp)(cod)(g) → Ir(s) + 2 CCHCHC(C)C* + CHCHC* + 15/2 H2(g)", "steps": [{"step": "Ir(EtCp)(cod)(g) → Ir(EtCp)(cod)*", "rev-vdW-DF2": [-4.35, 0.0, 3.6, 3.6, 3.5], "r²SCAN+rVV10": [-5.14, 0.0, 3.6, 3.6, 3.5], "optB88-vdW": [-4.16, 0.0, 3.6, 3.6, 3.5], "RPBE": [-0.61, 0.0, 3.3, 2.0, 1.2]}, {"step": "Ir(EtCp)(cod)* → Ir(cyclo[CCH2CH2CHCHCH2CH2CH])(EtCp)* + H*", "rev-vdW-DF2": [-1.52, 0.26, 11.9, 12.2, 12.4], "r²SCAN+rVV10": [-1.72, 0.27, 11.7, 12.1, 12.3], "optB88-vdW": [-1.38, 0.3, 11.4, 11.8, 12.1], "RPBE": [-1.8, 0.0, 13.0, 13.1, 13.1], "bonds_at_the_saddle": "C–H 1.40 Å", "log10_prefactor": 14.4}, {"step": "Ir(cyclo[CCH2CH2CHCHCH2CH2CH])(EtCp)* → Ir(EtCp)* + cyclo[CCH2CH2CHCHCH2CH2CH]*", "rev-vdW-DF2": [-0.47, 0.21, 10.6, 11.0, 11.3], "r²SCAN+rVV10": [0.18, 11.0, 11.3, 11.6], "optB88-vdW": [-0.53, 0.24, 10.3, 10.8, 11.1], "RPBE": [-0.86, 0.22, 10.6, 11.0, 11.3], "bonds_at_the_saddle": "Ir–C 2.42 Å", "log10_prefactor": 12.9}, {"step": "cyclo[CCH2CH2CHCHCH2CH2CH]* → cyclo[CCH2CH2CCHCH2CH2CH]* + H*", "rev-vdW-DF2": [-0.38, 0.25, 11.1, 11.4, 11.6], "r²SCAN+rVV10": [-0.35, 0.33, 10.2, 10.7, 11.0], "optB88-vdW": [-0.34, 0.3, 10.6, 11.0, 11.3], "RPBE": [-0.25, 0.38, 9.7, 10.2, 10.6], "bonds_at_the_saddle": "C–H 1.55 Å", "log10_prefactor": 13.6}, {"step": "cyclo[CCH2CH2CCHCH2CH2CH]* → cyclo[CCCH2CH2CCHCH2CH2]* + H*", "rev-vdW-DF2": [-0.88, 0.03, 13.0, 13.1, 13.1], "r²SCAN+rVV10": [-1.05, 0.0, 13.0, 13.1, 13.1], "optB88-vdW": [-0.81, 0.1, 12.6, 12.7, 12.7], "RPBE": [-0.87, 0.04, 13.0, 13.1, 13.1], "bonds_at_the_saddle": "C–H 1.32 Å", "log10_prefactor": 13.3}, {"step": "cyclo[CCCH2CH2CCHCH2CH2]* → cyclo[CCCH2CH2CHCCH2CH]* + H*", "rev-vdW-DF2": [-0.27, 0.73, 6.5, 7.6, 8.5], "r²SCAN+rVV10": [-0.33, 0.73, 6.5, 7.7, 8.5], "optB88-vdW": [-0.19, 0.83, 5.4, 6.8, 7.7], "RPBE": [-0.15, 0.87, 5.1, 6.5, 7.5], "bonds_at_the_saddle": "C–H 1.57 Å", "log10_prefactor": 14.1}, {"step": "Ir(EtCp)* → Ir(cyclo[C(CHCH3)CHCHCHCH])* + H*", "rev-vdW-DF2": [-0.89, 8.2, 9.0, 9.6], "r²SCAN+rVV10": [-1.03, 0.5, 8.6, 9.3, 9.9], "optB88-vdW": [-0.77, 0.65, 7.0, 8.1, 8.8], "RPBE": [-0.71, 0.63, 7.3, 8.2, 8.9], "bonds_at_the_saddle": "C–H 1.40 Å", "log10_prefactor": 13.7}, {"step": "cyclo[CCCH2CH2CHCCH2CH]* → CCH2CH2CHCCH2CHC*", "rev-vdW-DF2": [-0.14, 0.92, 3.9, 5.6, 6.7], "r²SCAN+rVV10": [-0.28, 0.89, 4.2, 5.8, 6.9], "optB88-vdW": [-0.09, 0.93, 3.8, 5.4, 6.6], "RPBE": [-0.01, 0.87, 4.4, 6.0, 7.1], "bonds_at_the_saddle": "C–C 1.93 Å", "log10_prefactor": 13.6}, {"step": "Ir(cyclo[C(CHCH3)CHCHCHCH])* → Ir* + cyclo[C(CHCH3)CHCHCHCH]*", "rev-vdW-DF2": [0.41, 0.97, 2.6, 4.4, 5.7], "r²SCAN+rVV10": [0.42, 1.04, 1.8, 3.8, 5.1], "optB88-vdW": [0.36, 0.93, 3.0, 4.7, 5.9], "RPBE": [0.52, 1.21, 0.1, 2.3, 3.9], "bonds_at_the_saddle": "Ir–C 2.73 Å", "log10_prefactor": 12.9}, {"step": "CCH2CH2CHCCH2CHC* → CCH2CH2CCCH2CHC* + H*", "rev-vdW-DF2": [-0.63, 0.95, 4.4, 5.9, 7.0], "r²SCAN+rVV10": [-0.73, 0.95, 4.4, 5.9, 7.0], "optB88-vdW": [-0.57, 1.18, 2.0, 4.0, 5.3], "RPBE": [-0.8, 1.49, -1.3, 1.2, 2.9], "bonds_at_the_saddle": "C–H 1.43 Å", "log10_prefactor": 14.3}, {"step": "CCH2CH2CCCH2CHC* → CCH2CH2C* + CCH2CHC*", "rev-vdW-DF2": [-0.3, 1.37, -1.0, 1.4, 3.2], "r²SCAN+rVV10": [-0.43, 1.38, -1.2, 1.3, 3.0], "optB88-vdW": [-0.28, 1.46, -2.0, 0.6, 2.4], "RPBE": [0.0, 1.69, -4.4, -1.4, 0.7], "bonds_at_the_saddle": "C–C 1.83 Å", "log10_prefactor": 13.4}, {"step": "cyclo[C(CHCH3)CHCHCHCH]* → cyclo[C(CHCH2)CHCHCHCH]* + H*", "rev-vdW-DF2": [-0.57, 0.38, 9.4, 9.9, 10.3], "r²SCAN+rVV10": [-0.68, 0.36, 9.7, 10.2, 10.5], "optB88-vdW": [-0.46, 0.52, 8.0, 8.7, 9.3], "RPBE": [-0.53, 0.51, 8.1, 8.8, 9.3], "bonds_at_the_saddle": "C–H 1.44 Å", "log10_prefactor": 13.3}, {"step": "cyclo[C(CHCH2)CHCHCHCH]* → cyclo[C(CHCH)CHCHCHCH]* + H*", "rev-vdW-DF2": [0.08, 0.68, 7.0, 8.0, 8.8], "r²SCAN+rVV10": [-0.02, 0.65, 7.3, 8.3, 9.0], "optB88-vdW": [0.19, 0.8, 5.8, 7.0, 7.9], "RPBE": [0.3, 0.87, 5.0, 6.4, 7.4], "bonds_at_the_saddle": "C–H 1.50 Å", "log10_prefactor": 14.0}, {"step": "cyclo[C(CHCH)CHCHCHCH]* → cyclo[C(CHCH)CCHCHCH]* + H*", "rev-vdW-DF2": [-0.27, 0.8, 6.3, 7.5, 8.4], "r²SCAN+rVV10": [-0.46, 0.73, 7.0, 8.1, 8.9], "optB88-vdW": [-0.11, 0.95, 4.7, 6.2, 7.3], "RPBE": [0.15, 1.2, 2.0, 4.0, 5.4], "bonds_at_the_saddle": "C–H 1.47 Å", "log10_prefactor": 14.6}, {"step": "cyclo[C(CHCH)CCHCHCH]* → cyclo[C(CCH)CCHCHCH]* + H*", "rev-vdW-DF2": [-0.34, 0.65, 7.4, 8.4, 9.2], "r²SCAN+rVV10": [-0.49, 0.59, 8.1, 9.0, 9.7], "optB88-vdW": [-0.25, 0.75, 6.4, 7.7, 8.5], "RPBE": [-0.3, 0.71, 6.8, 8.0, 8.8], "bonds_at_the_saddle": "C–H 1.48 Å", "log10_prefactor": 14.2}, {"step": "cyclo[C(CCH)CCHCHCH]* → cyclo[C(CCH)CCCHCH]* + H*", "rev-vdW-DF2": [0.48, 1.27, 1.8, 4.0, 5.5], "r²SCAN+rVV10": [0.63, 1.48, -0.4, 2.2, 4.0], "optB88-vdW": [0.35, 1.17, 2.9, 4.9, 6.3], "RPBE": [-0.04, 0.86, 6.2, 7.6, 8.6], "bonds_at_the_saddle": "C–H 1.50 Å", "log10_prefactor": 15.2}, {"step": "cyclo[C(CCH)CCCHCH]* → CHCC(C)CHCHC*", "rev-vdW-DF2": [-0.39, 0.9, 3.5, 5.2, 6.4], "r²SCAN+rVV10": [-0.42, 0.91, 3.4, 5.1, 6.3], "optB88-vdW": [-0.42, 0.88, 3.8, 5.4, 6.5], "RPBE": [-0.4, 0.91, 3.4, 5.1, 6.3], "bonds_at_the_saddle": "C–C 1.90 Å", "log10_prefactor": 13.1}, {"step": "CHCC(C)CHCHC* → CCHCHC(C)CC* + H*", "rev-vdW-DF2": [0.03, 0.92, 5.0, 6.5, 7.6], "r²SCAN+rVV10": [-0.1, 0.86, 5.6, 7.0, 8.0], "optB88-vdW": [0.07, 0.97, 4.5, 6.1, 7.2], "RPBE": [0.11, 0.99, 4.2, 5.9, 7.1], "bonds_at_the_saddle": "C–H 1.44 Å", "log10_prefactor": 14.6}, {"step": "CCHCHC(C)CC* → CCHCHC(C)C* + C*", "rev-vdW-DF2": [-0.23, 1.8, -5.8, -2.5, -0.2], "r²SCAN+rVV10": [-0.4, 1.82, -6.0, -2.7, -0.3], "optB88-vdW": [-0.15, 1.9, -6.9, -3.4, -1.0], "RPBE": [-0.19, 1.89, -6.8, -3.3, -0.9], "bonds_at_the_saddle": "C–C 2.02 Å", "log10_prefactor": 13.3}, {"step": "CCH2CH2C* → CCH2CHC* + H*", "rev-vdW-DF2": [-0.06, 0.94, 4.4, 6.0, 7.0], "r²SCAN+rVV10": [-0.15, 0.89, 4.9, 6.4, 7.4], "optB88-vdW": [0.01, 1.06, 3.1, 4.9, 6.1], "RPBE": [-0.04, 1.08, 2.9, 4.7, 6.0], "bonds_at_the_saddle": "C–H 1.42 Å", "log10_prefactor": 14.2}, {"step": "CCH2CHC* → CCHCHC* + H*", "times": "2", "rev-vdW-DF2": [-0.28, 0.95, 4.3, 5.8, 6.9], "r²SCAN+rVV10": [-0.36, 0.94, 4.4, 5.9, 7.0], "optB88-vdW": [-0.15, 1.11, 2.6, 4.4, 5.7], "RPBE": [-0.19, 1.2, 1.7, 3.6, 5.0], "bonds_at_the_saddle": "C–H 1.52 Å", "log10_prefactor": 14.2}, {"step": "CCHCHC* → CHCHC* + C*", "rev-vdW-DF2": [-0.35, 1.17, 1.0, 3.1, 4.6], "r²SCAN+rVV10": [-0.51, 1.11, 1.6, 3.6, 5.0], "optB88-vdW": [-0.35, 1.21, 0.6, 2.8, 4.3], "RPBE": [-0.3, 1.25, 0.2, 2.4, 4.0], "bonds_at_the_saddle": "C–C 1.73 Å", "log10_prefactor": 13.4}, {"step": "CCHCHC* + C* → CCHCHCC*", "rev-vdW-DF2": [0.04, 1.32, -0.5, 1.9, 3.7], "r²SCAN+rVV10": [0.12, 1.47, -2.1, 0.6, 2.5], "optB88-vdW": [0.05, 1.19, 0.8, 3.0, 4.6], "RPBE": [0.05, 1.17, 1.1, 3.3, 4.8], "bonds_at_the_saddle": "C–C 2.39 Å", "log10_prefactor": 13.5}, {"step": "CCHCHCC* + C* → CCHCHC(C)C*", "rev-vdW-DF2": [0.13, 1.7, -4.2, -1.0, 1.3], "r²SCAN+rVV10": [0.33, 1.86, -5.8, -2.3, 0.1], "optB88-vdW": [-0.01, 1.5, -2.0, 0.8, 2.8], "RPBE": [0.02, 1.52, -2.2, 0.7, 2.7], "bonds_at_the_saddle": "C–C 2.27 Å", "log10_prefactor": 14.0}, {"step": "2 H* → H2*, with no saddle by assumption", "times": "15/2", "note": "Many starts of H2* fell apart as they relaxed on the learned potential PET-MAD, so the simulation lets it split and rejoin with no saddle, beside any path that has one. DFT didn't test that.", "reaction_energy_eV": {"rev-vdW-DF2": 1.48, "r²SCAN+rVV10": 1.76, "optB88-vdW": 1.35, "RPBE": 1.31}}, {"step": "H2* → H2(g)", "times": "15/2", "rev-vdW-DF2": [0.06, 0.06, 11.6, 11.6, 11.5], "r²SCAN+rVV10": [0.07, 0.07, 11.5, 11.5, 11.4], "optB88-vdW": [0.07, 0.07, 11.4, 11.4, 11.4], "RPBE": [-0.02, 0.0, 12.4, 12.2, 12.1], "log10_prefactor": 12.1}, {"step": "Ir* → Ir(s)", "reaction_energy_eV": {"rev-vdW-DF2": -0.52, "r²SCAN+rVV10": -0.51, "optB88-vdW": -0.49, "RPBE": -0.47}}]}, {"dose": "N2H4", "sum": "2 CCHCHC(C)C* + 15/2 N2H4(g) + CHCHC* → 15 HCN(g) + 21/2 H2(g)", "steps": [{"step": "CCHCHC(C)C* → CCHCHCC* + C*", "times": "2", "rev-vdW-DF2": [-0.13, 1.57, -2.7, 0.1, 2.2], "r²SCAN+rVV10": [-0.33, 1.54, -2.4, 0.5, 2.4], "optB88-vdW": [0.01, 1.52, -2.2, 0.6, 2.6], "RPBE": [-0.02, 1.5, -2.0, 0.8, 2.7], "bonds_at_the_saddle": "C–C 2.27 Å", "log10_prefactor": 14.0}, {"step": "CCHCHCC* → CCHCHC* + C*", "times": "2", "rev-vdW-DF2": [-0.04, 1.28, 0.4, 2.7, 4.4], "r²SCAN+rVV10": [-0.12, 1.35, -0.3, 2.1, 3.8], "optB88-vdW": [-0.05, 1.14, 1.9, 4.0, 5.4], "RPBE": [-0.05, 1.12, 2.1, 4.1, 5.5], "bonds_at_the_saddle": "C–C 2.39 Å", "log10_prefactor": 14.0}, {"step": "CCHCHC* → CHCHC* + C*", "times": "2", "values": "as above"}, {"step": "N2H4(g) → N2H4*", "times": "15/2", "rev-vdW-DF2": [-2.08, 0.0, 5.2, 5.1, 5.1], "r²SCAN+rVV10": [-2.34, 0.0, 5.2, 5.1, 5.1], "optB88-vdW": [-2.02, 0.0, 5.2, 5.1, 5.1], "RPBE": [-1.23, 0.0, 5.2, 5.1, 5.1]}, {"step": "CHCHC* → CHC* + CH*", "times": "3", "rev-vdW-DF2": [-0.16, 1.4, -1.1, 1.4, 3.2], "r²SCAN+rVV10": [-0.22, 1.37, -0.8, 1.6, 3.4], "optB88-vdW": [-0.1, 1.43, -1.5, 1.1, 2.9], "RPBE": [-0.15, 1.45, -1.6, 1.0, 2.8], "bonds_at_the_saddle": "C–C 2.07 Å", "log10_prefactor": 13.7}, {"step": "N2H4* → 2 NH2*", "times": "15/2", "rev-vdW-DF2": [-2.42, 0.19, 12.2, 12.4, 12.6], "r²SCAN+rVV10": [-2.56, 0.28, 11.3, 11.7, 12.0], "optB88-vdW": [-2.44, 0.16, 12.6, 12.8, 12.9], "RPBE": [-2.45, 0.14, 12.8, 12.9, 13.1], "bonds_at_the_saddle": "N–N 1.78 Å", "log10_prefactor": 14.1}, {"step": "CHC* → CH* + C*", "times": "3", "rev-vdW-DF2": [0.23, 1.35, -0.8, 1.7, 3.4], "r²SCAN+rVV10": [0.16, 1.33, -0.7, 1.8, 3.5], "optB88-vdW": [0.19, 1.31, -0.4, 1.9, 3.6], "RPBE": [0.15, 1.32, -0.5, 1.9, 3.6], "bonds_at_the_saddle": "C–C 2.28 Å", "log10_prefactor": 13.5}, {"step": "NH2* → NH* + H*", "times": "15", "rev-vdW-DF2": [0.11, 1.38, 0.6, 2.8, 4.4], "r²SCAN+rVV10": [0.07, 1.41, 0.3, 2.5, 4.1], "optB88-vdW": [0.14, 1.44, -0.1, 2.2, 3.9], "RPBE": [0.14, 1.51, -0.8, 1.6, 3.4], "bonds_at_the_saddle": "N–H 1.48 Å", "log10_prefactor": 14.9}, {"step": "CH* → C* + H*", "times": "6", "rev-vdW-DF2": [0.05, 0.94, 4.4, 6.0, 7.1], "r²SCAN+rVV10": [-0.08, 0.89, 4.9, 6.4, 7.4], "optB88-vdW": [0.09, 0.99, 3.9, 5.5, 6.7], "RPBE": [0.12, 0.99, 3.9, 5.5, 6.7], "bonds_at_the_saddle": "C–H 1.51 Å", "log10_prefactor": 14.2}, {"step": "NH* → H* + N*", "times": "15", "rev-vdW-DF2": [-0.14, 1.17, 2.2, 4.1, 5.4], "r²SCAN+rVV10": [-0.24, 1.15, 2.4, 4.2, 5.5], "optB88-vdW": [-0.11, 1.23, 1.5, 3.5, 4.9], "RPBE": [-0.13, 1.27, 1.0, 3.1, 4.6], "bonds_at_the_saddle": "N–H 1.41 Å", "log10_prefactor": 14.3}, {"step": "C* + N* → CN*", "times": "15", "rev-vdW-DF2": [0.1, 1.28, -0.5, 1.8, 3.5], "r²SCAN+rVV10": [0.18, 1.38, -1.7, 0.9, 2.7], "optB88-vdW": [0.16, 1.32, -1.0, 1.5, 3.2], "RPBE": [0.27, 1.41, -1.9, 0.7, 2.5], "bonds_at_the_saddle": "C–N 2.09 Å", "log10_prefactor": 13.1}, {"step": "CN* + H* → HCN*", "times": "15", "rev-vdW-DF2": [0.4, 0.92, 3.3, 5.0, 6.3], "r²SCAN+rVV10": [0.98, 2.7, 4.5, 5.8], "optB88-vdW": [0.24, 0.92, 3.3, 5.0, 6.2], "RPBE": [0.12, 0.92, 3.3, 5.0, 6.2], "bonds_at_the_saddle": "C–H 1.49 Å", "log10_prefactor": 13.1}, {"step": "HCN* → HCN(g)", "times": "15", "rev-vdW-DF2": [2.01, 2.01, -4.5, -0.9, 1.6], "r²SCAN+rVV10": [2.27, 2.27, -7.3, -3.2, -0.4], "optB88-vdW": [1.92, 1.92, -3.6, -0.1, 2.3], "RPBE": [1.42, 1.42, 1.8, 4.3, 6.0], "log10_prefactor": 16.7}, {"step": "2 H* → H2*, with no saddle by assumption", "times": "21/2", "values": "as above"}, {"step": "H2* → H2(g)", "times": "21/2", "values": "as above"}]}]}, "competing_reactions": {"fastest_steps_of_each_reactant_and_ligand": {"Ir(EtCp)(cod)*": [{"step": "Ir(EtCp)(cod)* → Ir(cyclo[CCH2CH2CHCHCH2CH2CH])(EtCp)* + H*", "values": "as above"}, {"step": "Ir(EtCp)(cod)* → Ir(cod)* + (EtCp)*", "rev-vdW-DF2": [-1.68, 8.0, 9.0, 9.7], "r²SCAN+rVV10": [-1.7, 0.57, 7.7, 8.8, 9.5], "optB88-vdW": [-1.76, 0.53, 8.2, 9.2, 9.9], "RPBE": [-2.57, 0.15, 12.2, 12.5, 12.7], "bonds_at_the_saddle": "Ir–C 2.62 Å", "log10_prefactor": 13.8}, {"step": "Ir(EtCp)(cod)* → Ir(EtCp)* + cod*", "note": "Its top is the highest of several saddles.", "rev-vdW-DF2": [-1.56, 6.6, 8.0, 8.9], "r²SCAN+rVV10": [-1.68, 0.86, 5.5, 7.0, 8.1], "optB88-vdW": [-1.65, 0.6, 8.3, 9.3, 10.1], "RPBE": [-2.35, 0.32, 11.2, 11.8, 12.2], "bonds_at_the_saddle": "Ir–C 3.51 Å", "log10_prefactor": 14.6}, {"step": "Ir(EtCp)(cod)* → Ir(EtCp)(cod)(g)", "rev-vdW-DF2": [4.35, 4.35, -26.5, -18.3, -12.5], "r²SCAN+rVV10": [5.14, 5.14, -34.9, -25.3, -18.5], "optB88-vdW": [4.16, 4.16, -24.4, -16.6, -11.1], "RPBE": [0.61, 0.61, 13.0, 13.1, 13.1], "log10_prefactor": 20.0}], "N2H4*": [{"step": "N2H4* → 2 NH2*", "values": "as above"}, {"step": "N2H4* → NH2NH* + H*", "rev-vdW-DF2": [-0.53, 0.66, 7.7, 8.6, 9.3], "r²SCAN+rVV10": [-0.63, 0.7, 7.3, 8.3, 9.0], "optB88-vdW": [-0.48, 0.7, 7.3, 8.3, 9.0], "RPBE": [-0.38, 0.75, 6.7, 7.8, 8.6], "bonds_at_the_saddle": "N–H 1.50 Å", "log10_prefactor": 14.4}, {"step": "N2H4* → N2H4(g)", "rev-vdW-DF2": [2.08, 2.08, -4.2, -0.5, 2.0], "r²SCAN+rVV10": [2.34, 2.34, -6.9, -2.8, 0.1], "optB88-vdW": [2.02, 2.02, -3.5, 0.1, 2.5], "RPBE": [1.23, 1.23, 4.9, 7.0, 8.4], "log10_prefactor": 17.8}], "(EtCp)*": [{"step": "(EtCp)* → cyclo[C(CHCH3)CHCHCHCH]* + H*", "rev-vdW-DF2": [-0.53, 0.4, 9.7, 10.3, 10.7], "r²SCAN+rVV10": [-0.69, 0.42, 9.6, 10.1, 10.5], "optB88-vdW": [-0.46, 0.37, 10.1, 10.6, 10.9], "RPBE": [-0.24, 0.46, 9.1, 9.8, 10.2], "bonds_at_the_saddle": "C–H 1.72 Å", "log10_prefactor": 13.8}], "cod*": [{"step": "cod* → cyclo[CCH2CH2CHCHCH2CH2CH]* + H*", "rev-vdW-DF2": [-0.42, 0.41, 9.7, 10.2, 10.5], "r²SCAN+rVV10": [-0.59, 0.38, 10.0, 10.5, 10.8], "optB88-vdW": [-0.26, 0.58, 7.8, 8.7, 9.2], "RPBE": [-0.3, 0.65, 7.2, 8.1, 8.8], "bonds_at_the_saddle": "C–H 1.49 Å", "log10_prefactor": 13.8}, {"step": "cod* → cod(g)", "rev-vdW-DF2": [3.26, 3.26, -15.5, -9.5, -5.4], "r²SCAN+rVV10": [3.78, 3.78, -21.0, -14.1, -9.3], "optB88-vdW": [3.17, 3.17, -14.5, -8.7, -4.7], "RPBE": [1.5, 1.5, 3.3, 5.9, 7.8], "log10_prefactor": 19.1}]}, "the_precursor_alone": {"about": "One dose and purge of the precursor on the clean face at 400 °C, in rev-vdW-DF2's simulation.", "gases_given_off_less_taken_up_per_nm2": {"H2(g)": 11, "Ir(EtCp)(cod)(g)": -1.4, "cyclo[C(CHCH3)CHCHCHCH](g)": 0.064}, "left_on_each_nm2": {"CCHCHC(C)C*": 2.7, "C2*": 0.46, "CCHCHC(C)CC*": 0.39, "CHCHC*": 0.18}, "one_of_its_routes": "Ir(EtCp)(cod)(g) → Ir(s) + 2 CCHCHC(C)C* + CHCHC* + 15/2 H2(g)", "steps": [{"step": "Ir(EtCp)(cod)(g) → Ir(EtCp)(cod)*", "values": "as above"}, {"step": "Ir(EtCp)(cod)* → Ir(cyclo[CCH2CH2CHCHCH2CH2CH])(EtCp)* + H*", "values": "as above"}, {"step": "Ir(cyclo[CCH2CH2CHCHCH2CH2CH])(EtCp)* → Ir(EtCp)* + cyclo[CCH2CH2CHCHCH2CH2CH]*", "values": "as above"}, {"step": "cyclo[CCH2CH2CHCHCH2CH2CH]* → cyclo[CCH2CH2CCHCH2CH2CH]* + H*", "values": "as above"}, {"step": "cyclo[CCH2CH2CCHCH2CH2CH]* → cyclo[CCCH2CH2CCHCH2CH2]* + H*", "values": "as above"}, {"step": "cyclo[CCCH2CH2CCHCH2CH2]* → cyclo[CCCH2CH2CHCCH2CH]* + H*", "values": "as above"}, {"step": "Ir(EtCp)* → Ir(cyclo[C(CHCH3)CHCHCHCH])* + H*", "values": "as above"}, {"step": "cyclo[CCCH2CH2CHCCH2CH]* → CCH2CH2CHCCH2CHC*", "values": "as above"}, {"step": "Ir(cyclo[C(CHCH3)CHCHCHCH])* → Ir* + cyclo[C(CHCH3)CHCHCHCH]*", "values": "as above"}, {"step": "CCH2CH2CHCCH2CHC* → CCH2CH2CCCH2CHC* + H*", "values": "as above"}, {"step": "CCH2CH2CCCH2CHC* → CCH2CH2C* + CCH2CHC*", "values": "as above"}, {"step": "cyclo[C(CHCH3)CHCHCHCH]* → cyclo[C(CHCH2)CHCHCHCH]* + H*", "values": "as above"}, {"step": "cyclo[C(CHCH2)CHCHCHCH]* → cyclo[C(CHCH)CHCHCHCH]* + H*", "values": "as above"}, {"step": "cyclo[C(CHCH)CHCHCHCH]* → cyclo[C(CHCH)CCHCHCH]* + H*", "values": "as above"}, {"step": "cyclo[C(CHCH)CCHCHCH]* → cyclo[C(CCH)CCHCHCH]* + H*", "values": "as above"}, {"step": "cyclo[C(CCH)CCHCHCH]* → cyclo[C(CCH)CCCHCH]* + H*", "values": "as above"}, {"step": "cyclo[C(CCH)CCCHCH]* → CHCC(C)CHCHC*", "values": "as above"}, {"step": "CHCC(C)CHCHC* → CCHCHC(C)CC* + H*", "values": "as above"}, {"step": "CCHCHC(C)CC* → CCHCHC(C)C* + C*", "values": "as above"}, {"step": "CCH2CH2C* → CCH2CHC* + H*", "values": "as above"}, {"step": "CCH2CHC* → CCHCHC* + H*", "times": "2", "values": "as above"}, {"step": "CCHCHC* → CHCHC* + C*", "values": "as above"}, {"step": "CCHCHC* + C* → CCHCHCC*", "values": "as above"}, {"step": "CCHCHCC* + C* → CCHCHC(C)C*", "values": "as above"}, {"step": "2 H* → H2*, with no saddle by assumption", "times": "15/2", "values": "as above"}, {"step": "H2* → H2(g)", "times": "15/2", "values": "as above"}, {"step": "Ir* → Ir(s)", "values": "as above"}]}, "by_thermodynamics": {"about": "Each reactant's most favourable overall reaction by itself or with the film, whatever its rate, among the calculated solids and this network's gases, by rev-vdW-DF2's free energy at 300 °C.", "Ir(EtCp)(cod)": {"reaction": "Ir(EtCp)(cod)(g) → Ir(s) + 39/4 C(s) + 21/4 CH4(g)", "electronic energy, and free energy at 200, 300 and 400 °C with each gas at 1 bar, in eV": {"rev-vdW-DF2": [-5.79, -8.85, -9.42, -9.96], "r²SCAN+rVV10": [-5.97, -9.03, -9.59, -10.14], "optB88-vdW": [-5.98, -9.04, -9.61, -10.15], "RPBE": [-5.19, -8.25, -8.82, -9.37]}, "agreement": "The functionals agree on the sign at 300 °C, where they differ by up to 0.79 eV, or 8% of its mean size."}, "N2H4": {"reaction": "N2H4(g) → 2 H2(g) + N2(g)", "electronic energy, and free energy at 200, 300 and 400 °C with each gas at 1 bar, in eV": {"rev-vdW-DF2": [-0.21, -1.88, -2.13, -2.38], "r²SCAN+rVV10": [-0.06, -1.73, -1.98, -2.23], "optB88-vdW": [-0.34, -2.0, -2.25, -2.51], "RPBE": [-0.4, -2.07, -2.32, -2.57]}, "agreement": "The functionals agree on the sign at 300 °C, where they differ by up to 0.34 eV, or 16% of its mean size."}}, "decomposition_in_the_gas": {"method": "Single points in Gaussian bases in our DFT code, on PBE0-D3(BJ) structures, for the single steps that a search with the learned potential OrbMol-v2 found likeliest. Saddles have transition-state theory's rates, and bonds that break without one a ceiling, from rejoining at every collision. The rates are for 10 Pa of the vapour in 100 Pa of N2, and are forward ones alone, so less is lost where the products rejoin. Surfaces, chains and routes of several steps aren't counted, and can be far faster. Against 5 measured rates of silanes' and aluminium alkyls' eliminations at high pressure, the rates were off by a mean factor of 18.1 in ωB97M-V, 19.8 in PBE0-D3(BJ) and 86.0 in r²SCAN-D4. As free-energy barriers, in ωB97M-V, 8 differences between them of over 0.2 eV (0.68 on average) were 29% off, and 100% had the right sign. So ωB97M-V missed our pass mark (tenfold, with differences under 50% off and 85% right in sign). No transition metal's rate was checked, nor the slowing at low pressure. These rates aren't in the simulation.", "Ir(EtCp)(cod)": {"fastest_at_400_°C": "Ir(EtCp)(cod) → Ir(cyclo[C(CH2)CHCHCHCH])(cod) + CH3", "doubts": ["A cyclic diene can pass its hydrogens to the metal and on to another ligand, or lose them as H2, in several steps, which the total lacks."], "log10 of a ceiling on the calculated channels' forward rate per second at 200, 300 and 400 °C": {"ωB97M-V": [-18.6, -12.0, -7.3], "PBE0-D3(BJ)": [-16.9, -10.6, -6.1], "r²SCAN-D4": [-13.4, -7.7, -3.7], "ωB97M(2)": [-18.9, -12.2, -7.5]}}, "N2H4": {"fastest_at_400_°C": "N2H4 → 2 NH2", "doubts": ["The total lacks N2H4 → NHNH + H2, which has no rate but may be faster."], "log10 of a ceiling on the calculated channels' forward rate per second at 200, 300 and 400 °C": {"ωB97M-V": [-16.7, -11.6, -8.0], "PBE0-D3(BJ)": [-16.1, -11.1, -7.6], "r²SCAN-D4": [-13.5, -9.0, -5.9], "ωB97M(2)": [-16.8, -11.7, -8.1], "CCSD(T)": [-15.6, -10.7, -7.3]}}}}, "simulated_growth": {"about": "Simulated every 25 °C. Growth is the metal's atoms a nm² in the last cycle, and counts from 0.15. It's unlimited, as in chemical vapour deposition, if it's over 30 or if a dose of the precursor by itself still deposits over a quarter as much after 200 to 1,900 s of it, on the shared steps, which lack any traps or routes that this cycle's add. That deposit may then still be changing, by tenfold or more. What one reactant deposits otherwise is named at about that share, and etching is a net loss of the metal. Such rates assume an endless supply of gas. Self-limited growth needn't be saturated, since the cycle may clear the residues that stop a reactant by itself. A window is where growth is self-limited, the metal's share of the deposit is within 9 at.% of the film's, the precursor doesn't go on depositing with its residues, and no foreign solid is named. One is named only if it's favoured at the end of every dose (in unlimited growth, of the precursor's), among the elements and the incomplete set of compounds, nearly all binary, that were calculated. The face also has to hold over one atom a nm² of each of its foreign elements, even if only in whole ligands, so a solid may be favoured within a window too. Of several, the one that gains most for each of its atoms is named, though another may be more stable. Where the cycles swing, and no solid passes that test in all of them, one that passes it in over half of them is named. All four functionals put every checked deposition from a halide, a carbonyl or RuO4 too far uphill, by about half of its enthalpy's mean size, so a lack of growth, or etching, may be false even where they agree.", "doubt": "In the model all sites are alike, and each fragment and top has the best place that was found, so on this face every site can act as the step's edge, and the terraces have no paths of their own. As the precursor lands, a ligand already lets go of much of its hold on the metal, so its binding includes that, and its first barriers aren't those of the whole molecule. Whether a search finds such a form is partly chance, and can make similar precursors' binding differ by over 2 eV. The precursor's carbon has no sink in the model's main runs, so any that stays shuts the face, and limits the growth by assumption. A lack of deposition by the precursor alone, or a window's upper end, is therefore no sign that it's stable. In the other limit, if its carbon can also become graphite with no barrier, which may be too easy, the precursor alone first goes on depositing at 375 °C in rev-vdW-DF2. Only bare C atoms and chains become graphite, so any other fragments can jam the face, and delay that by over 100 K. At 325 °C in rev-vdW-DF2; 375 °C in r²SCAN+rVV10; 350 °C in optB88-vdW the cycles don't settle, but swing, and their mean is given. Such swings need the model's uniform layer, and may not be real. Whether rev-vdW-DF2 has a window rests on which adsorbates are assumed to crowd each other.", "rev-vdW-DF2": {"outcomes": {"50 to 325 °C": "no growth of Ir, with solid C favoured", "350 °C": "self-limited growth, with solid C favoured", "375 to 650 °C": "self-limited growth"}, "°C": [100, 150, 200, 250, 300, 350, 400], "Ir in a cycle": [0, 0, 0, 0, 0, 0.82, 1.4], "Ir from the precursor alone, with no sink for its carbon": [0, 0, 0, 0, 0, 0, 0], "Ir from the precursor alone, if its residues can form solids, and its carbon graphite, with no barrier": [0, 0, 0, 0, 0, 0, 1.5], "where_the_layer_swings_from_cycle_to_cycle_so_that_the_last_ones'_mean_is_given": "325 to 350 °C", "C left in broken ligands by its first dose": [21, 22, 22, 21, 21, 20, 20], "at_325_°C_where_the_cycles_give_no_growth": {"left_on_each_nm2": {"CHCHC*": 2.1, "CCHCHC(C)C*": 1.9, "N*": 1.4, "C2*": 0.3}}}, "r²SCAN+rVV10": {"outcomes": {"50 to 350 °C": "no growth of Ir, with solid C favoured", "375 °C": "self-limited growth, with solid C favoured", "400 to 650 °C": "self-limited growth"}, "°C": [100, 150, 200, 250, 300, 350, 400], "Ir in a cycle": [0, 0, 0, 0, 0, 0, 1.1], "Ir from the precursor alone, with no sink for its carbon": [0, 0, 0, 0, 0, 0, 0], "Ir from the precursor alone, if its residues can form solids, and its carbon graphite, with no barrier": [0, 0, 0, 0, 0, 0, 1.2], "where_the_layer_swings_from_cycle_to_cycle_so_that_the_last_ones'_mean_is_given": "375 °C", "C left in broken ligands by its first dose": [20, 22, 22, 21, 21, 21, 20], "at_350_°C_where_the_cycles_give_no_growth": {"left_on_each_nm2": {"CHCHC*": 3.0, "CCHCHC(C)C*": 1.8, "N*": 1.7, "H*": 0.6}, "most_limiting_step": "None was confirmed. Making CCHCHC* + CHC* → CHCCCHCHC* ten times faster both ways raises the growth a few cycles later from 0.00081 to 0.0014, the most of 51 tried that pile up no residue, but that gain fades. Over the last 20 of 200 more cycles the mean growth is 0.00095 with that haste, and 0.00088 without. No other step was followed so long."}}, "optB88-vdW": {"outcomes": {"50 to 325 °C": "no growth of Ir, with solid C favoured", "350 °C": "self-limited growth, with solid C favoured", "375 to 650 °C": "self-limited growth"}, "°C": [100, 150, 200, 250, 300, 350, 400], "Ir in a cycle": [0, 0, 0, 0, 0.0055, 0.2, 1.4], "Ir from the precursor alone, with no sink for its carbon": [0, 0, 0, 0, 0, 0, 0], "Ir from the precursor alone, if its residues can form solids, and its carbon graphite, with no barrier": [0, 0, 0, 0, 0, 0, 0.31], "where_the_layer_swings_from_cycle_to_cycle_so_that_the_last_ones'_mean_is_given": "350 °C", "C left in broken ligands by its first dose": [22, 23, 23, 22, 22, 22, 21], "at_325_°C_where_the_cycles_give_no_growth": {"left_on_each_nm2": {"CHCHC*": 3.3, "N*": 1.3, "CCHCHC(C)C*": 1.2, "CCHCHC(C)CC*": 0.28}, "most_limiting_step": "CCHCHCC* + C* → CCHCHC(C)C*, in the dose and purge of Ir(EtCp)(cod). Its barrier on the bare face is 1.50 eV. Made ten times faster both ways, it raises the growth a few cycles later from 0.016 to 0.033, the most of 60 tried that pile up no residue. Over the last 20 of 200 more cycles the mean growth is 0.027 with that haste, and 0.00038 without."}}, "RPBE": {"outcomes": {"50 to 100 °C": "no growth of Ir", "125 to 275 °C": "no growth of Ir, with solid C favoured", "300 to 350 °C": "no growth of Ir", "375 to 650 °C": "self-limited growth"}, "°C": [100, 150, 200, 250, 300, 350, 400], "Ir in a cycle": [0.0077, 0, 0, 0.0085, 0.015, 0.12, 0.46], "Ir from the precursor alone, with no sink for its carbon": [0, 0.02, 0, 0.0096, 0.0084, 0.0082, 0.0083], "Ir from the precursor alone, if its residues can form solids, and its carbon graphite, with no barrier": [0, 0.02, 0, 0.007, 0.0082, 0.059, 0.41], "still_changing_in_the_last_cycle": "150 and 200 °C", "C left in broken ligands by its first dose": [12, 12, 11, 11, 9.4, 7.7, 6.4], "at_350_°C_where_the_cycles_give_no_growth": {"left_on_each_nm2": {"N*": 2.4, "CCHCHC(C)CC*": 0.97, "CN*": 0.095}, "most_limiting_step": "CCHCHC(C)CC* → CCHCHC(C)C* + C*, in the dose and purge of N2H4. Its barrier on the bare face is 1.89 eV. Made ten times faster both ways, it raises the growth a few cycles later from 0.12 to 0.52, the most of 61 tried that pile up no residue. Over the last 20 of 200 more cycles the mean growth is 0.52 with that haste, and 0.12 without."}}, "rev-vdW-DF2, if every adsorbate crowds every other": {"50 °C": "no growth of Ir", "75 to 425 °C": "no growth of Ir, with solid C favoured", "450 °C": "self-limited growth, with solid C favoured", "475 to 650 °C": "self-limited growth"}}, "one_simulated_cycle": {"about": "Cycle 3 of rev-vdW-DF2's simulation at 400 °C, on each nm². Only the largest amounts are given.", "doses": [{"dose": "Ir(EtCp)(cod)", "gases_given_off_less_taken_up": {"H2(g)": 11, "Ir(EtCp)(cod)(g)": -1.4, "cyclo[C(CHCH3)CHCHCHCH](g)": 0.08, "N2(g)": 0.066, "HCN(g)": 0.0064}, "left_after_its_purge": {"CCHCHC(C)C*": 2.7, "N*": 0.78, "C2*": 0.45, "CCHCHC(C)CC*": 0.39, "CHCHC*": 0.19}}, {"dose": "N2H4", "gases_given_off_less_taken_up": {"H2(g)": 25000000, "N2H4(g)": -12000000, "N2(g)": 12000000, "NH3(g)": 16000, "NHNH(g)": 190, "HCN(g)": 20, "CH4(g)": 0.031}, "left_after_its_purge": {"N*": 0.92, "C*": 0.18}}]}, "simulated_window_up_to_400_°C": {"rev-vdW-DF2": "375 to 400 °C", "r²SCAN+rVV10": "400 °C", "optB88-vdW": "375 to 400 °C", "RPBE": "375 to 400 °C", "agreement": "All have one, and share 400 °C.", "rev-vdW-DF2, if every adsorbate crowds every other": "none", "what the precursor's own deposition leaves of each window if its carbon can also become graphite with no barrier": {"rev-vdW-DF2": "none", "r²SCAN+rVV10": "none", "optB88-vdW": "375 to 400 °C", "RPBE": "375 °C"}, "caveat": "Within rev-vdW-DF2's window, a long dose of the precursor by itself favours solid C. It might go on decomposing on that solid, which the model can't show, so a real window may end far lower.", "solids_within_a_cycle": "At 400 °C rev-vdW-DF2 favours solid C after Ir(EtCp)(cod), by 0.67 eV an atom. The model keeps such atoms on top, for another dose to remove, so a real film may be less pure, or that solid.", "self-limited growth, without the window's other conditions": {"rev-vdW-DF2": "350 to 400 °C", "r²SCAN+rVV10": "375 to 400 °C", "optB88-vdW": "350 to 400 °C", "RPBE": "375 to 400 °C"}}}